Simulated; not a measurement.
{"formula": "V2O2(CN2)", "space_group": "P-3m1", "property": "magnetocrystalline anisotropy and orbital moments", "method": {"name": "r²SCAN with spin–orbit coupling, in the projected form, by second variation", "program": "dft", "known_error": "Our tests hardly cover such a crystal, and so don't give its error. r²SCAN has no unique form for spins that can tilt. On 60 random magnets with small cells, in the DFT code but with older PAW data and coarser k-meshes, the spin–orbit part in its multicollinear form, which we trust less, differed from the projected form's by a median of 21%, and had the other sign for 6. In the projected form, second variation came within 10% of self-consistent runs for 56 of the 58 of those that had both."}, "notes": ["The anisotropy is for 0 K, and includes the dipolar energy. We haven't tested the orbital moments against measurements.", "The remaining notes are on the crystal's structure and ground state.", "r²SCAN can choose the wrong magnetic order, or give one to a crystal that really has none."], "caution": "Some of these results are doubtful; see the notes after them.", "structure": {"cell": {"a": 3.264, "c": 7.698}, "sites": [["V", "2d", "1/3", "2/3", 0.3273], ["C", "1a", 0, 0, 0], ["O", "2d", "1/3", "2/3", 0.597], ["N", "2c", 0, 0, 0.159]], "relaxed_in": "r²SCAN", "starting_structure": "a calculated one from the Alexandria database"}, "values": {"anisotropy_constant_MJ_per_m3": -0.25, "anisotropy_energy_meV_per_magnetic_atom": -0.056, "easy_plane_at_right_angles_to": "c", "direction_is_clear_of_the_known_error": null, "field_that_turns_it_out_of_the_plane_T": 0.97, "spin_magnetisation_T": 0.66, "orbital_moments_μB": {"spins along c": {"V": -0.024}, "spins along a": {"V": -0.029}}}, "ground_state": {"method": "r²SCAN", "program": "dft", "energy_above_hull_meV_per_atom": 124, "magnetic_order": "ferromagnetic"}, "notes_on_the_results": {"notes": ["These values may be far off, even in sign, since it is an insulator whose V has 2 of one spin's d orbitals, and none of the other's, over 80% full.", "Spin–orbit coupling is added to the collinear state by second variation. In r²SCAN the spin moments within atomic spheres are V 1.54 μB. Without spin–orbit coupling, and on a rough k-mesh, the gap is about 0.9 eV.", "The spins come out lying in the plane at right angles to c. Along c they cost 0.056 meV per magnetic atom more, so K = −0.254 MJ/m³. In our tests on insulators semilocal functionals have missed by as much as this K, so which direction is easiest is in some doubt.", "In meV per magnetic atom, the energy along a less that along c is made of −0.042 from spin–orbit coupling in second variation and −0.014 from the dipolar fields between the atoms (without a sample's shape). Half the change in each element's spin–orbit energy is V −0.042, C +0.000, O +0.000, N +0.000. That splits what two elements cause together equally between them, and would add up to the first part if second order were exact.", "Orbital moments are means over a site's atoms, projected on orthogonalised (Löwdin) atomic orbitals, in second variation, and positive where parallel to the atom's spin.", "As a magnet it has no easy axis, and so no magnetic hardness.", "The dipolar part is summed over the spin density of the run without spin–orbit coupling. It leaves out each atom's field on itself, taking an atom to be all the points that lie nearest to it. With touching spheres as the atoms, it would be −0.013 meV per magnetic atom, in place of −0.014.", "In its projected form, r²SCAN sees the spin density only along the direction that is being tested, so a tilt of the spins away from that direction has no exchange field.", "The finest k-mesh has 1,944 points, with a smearing of 0.05 eV. The directions are compared by their free energies at that smearing. The PAW data and the cutoff, of 594 eV, are the defaults of the DFT code.", "The remaining notes are on the crystal's structure and ground state.", "Without a U, the gap in r²SCAN of a compound with moments on an open d shell can be several times too narrow."]}, "run_times": {"this_property": ["r²SCAN single point (7 atoms, 243 k-points, spin-polarised): 9 s on 4 vCPUs (Intel Xeon).", "NumPy and SciPy, dipolar sum over the spin density: 4 s on 4 vCPUs (Intel Xeon).", "r²SCAN single point with force-theorem magnetic anisotropy, continued from the converged state (7 atoms, 243 k-points, 1,944-point k-mesh for the non-self-consistent bands, spin-polarised): 60 s on 4 vCPUs (Intel Xeon).", "Together these used 4.9 vCPU-minutes."]}}